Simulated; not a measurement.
{"formula": "CaAgScS3", "space_group": "P2_1/m", "property": "point defect", "of": {"defect": "Li on Ca's site"}, "method": {"name": "HSE06 supercell at one k-point, with the atoms held where r²SCAN left them after a search in PBEsol, and corrected for its size", "program": "VASP 6.6.1, with our DFT code for the band gap and the permittivities, and pydefect 0.10.1 for the correction"}, "notes": ["Charges from +1 to −1 were calculated, in a supercell of 48 atoms whose images lie 10.0 Å apart. There, at one mean-value k-point, away from Γ, VASP relaxed nine defect structures with PBEsol, and then, with r²SCAN, the best at each charge that the defect held. A relaxation stops, often at its first step in the second functional, once it is predicted to gain under 4 meV more in the first or 8 meV in the second, and that gain is counted. One that runs out of steps may have up to 50 meV left. The size correction (after Kumagai and Oba) uses a static permittivity of 16 to 30 by axis.", "Only the nearest neighbours are listed, so longer bonds may be left out.", "A shallow level's depth isn't the hybrid's own, since the model takes its mass and permittivity from the study in r²SCAN.", "The remaining notes are on the crystal's structure and ground state.", "r²SCAN puts Cu's and Ag's filled d levels too high, so such a compound's gap is typically 0.6 to 1.1 eV too narrow, and can close."], "structure": {"cell": {"a": 7.275, "b": 3.821, "c": 9.247, "beta": 106.5}, "sites": [["Ag", "2e", 0.112, 0.25, 0.0909], ["Ca", "2e", 0.26, 0.25, 0.7899], ["Sc", "2e", 0.6886, 0.25, 0.6536], ["S", "2e", 0.0659, 0.25, 0.3445], ["S", "2e", 0.567, 0.25, 0.3654], ["S", "2e", 0.6905, 0.25, 0.9583]], "relaxed_in": "r²SCAN", "starting_structure": "a calculated one from the Open Quantum Materials Database"}, "values": {"host_band_gap_eV": 1.56, "stable_charges": [0, -1], "transition_levels": [{"charges": "0/-1", "above_valence_band_eV": 0.02, "below_conduction_band_eV": 1.54, "kind": "shallow acceptor"}]}, "ground_state": {"method": "r²SCAN", "program": "our DFT code", "energy_above_hull_meV_per_atom": 80, "magnetic_order": "none"}, "notes_on_the_results": {"notes": ["VASP then ran HSE06 on two of the defect's structures and on the perfect cell, with the atoms held. Those are the states that were stable in r²SCAN or might become so, and the hybrid hasn't tested any other charge. The valence-band top is the perfect cell's highest level, moved by r²SCAN's step from its k-point to the true top, and the gap of 1.6 eV is HSE06's by our DFT code.", "As the Fermi level rises through the gap, the defect's charge goes from 0 to −1. (0/−1) is shallow: no deeper state of its hole was found, and a hydrogen-like model with a calculated band mass of 0.56 free-electron masses binds it by roughly 0.017 eV. No positive state was found to be stable in the gap.", "Counting from the valence-band top, the study from r²SCAN's energies, in the same gap, has (0/−1) shallow, about 0.017 eV from the valence-band top by a hydrogen-like model.", "At a charge of −1, it has 5 S at 2.50 to 2.69 Å, where Ca had 7 S at 2.89 to 3.08 Å and 1 Ag at 3.26 Å (of which 1 Ag is now 4.29 Å away and 3 S are now 4.23 to 4.29 Å away), and lies 1.4 Å off the site."], "on_the_method": {"known_error": "Only two deep acceptors' levels were checked, which were 0.06 and 0.13 eV deeper than measured."}}, "run_times": {"this_property": ["Our DFT code, r²SCAN single point (12 atoms, 36 k-points): 8 s on 4 vCPUs (AMD EPYC).", "Our DFT code, HSE06 single point with band energies (12 atoms, 70 k-points, bands at 2 k-points): 2.1 min on 16 vCPUs (AMD EPYC).", "Our DFT code, r²SCAN single point with band energies (12 atoms, 80 k-points, bands at 4 k-points): 8 s on 4 vCPUs (AMD EPYC).", "Our DFT code, r²SCAN DFPT Γ-point phonons, permittivity and Born charges with their ground state (12 atoms, 96 k-points, further k-points of its own for the field's response): 1.7 min on 16 vCPUs (AMD EPYC).", "pydefect, finite-size charge corrections, 9 runs: 2 to 3 s each on 4 vCPUs (AMD EPYC), summing to 25 s.", "Its runs, timed or not, include those on the perfect crystal, and the semilocal search for the defect's structures."]}}